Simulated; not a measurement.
{"fragment": "Ru(Me-amd)2", "formula": "RuC8H18N4", "abbreviations": {"Me-amd": "N,N'-dimethylacetamidinate, C4H9N2"}, "face": "CsCl-type RuSi(110)", "about": "Part of a network of reactions for the thermal atomic layer deposition of RuSi on itself. The slab was cut from the crystal at rev-vdW-DF2's lattice (a = 2.931 Å), and is 6.3 Å thick, with its lowest 50% of atoms held and Ru and Si outermost. In rev-vdW-DF2 it had the lowest surface energy of 8 endings of 5 low-index faces that aren't polar, each in its smallest cell, at chemical potentials midway between those of the film's equilibria with its two neighbouring solids. In rev-vdW-DF2's tests of this slab with Cl, CO and an adatom, a finer k-mesh than the energies' moved an energy of adsorption by up to 0.03 eV (1.5%), a wider cell (where the site was the same) by 0.02 eV (1.1%), and more held layers by 0.04 eV (2.2%), where the percentages are of those energies' mean size. The film is taken to be this form of the crystal, though it may grow in another, or be amorphous.", "method": "Plane-wave PAW DFT. rev-vdW-DF2 made the structures and vibrations, from starts that learned potentials proposed, and r²SCAN+rVV10, optB88-vdW and RPBE are single points on those structures. optB88-vdW is close kin to rev-vdW-DF2, so their agreement shows little, and RPBE has no dispersion, so it binds large fragments too weakly. A star marks what is adsorbed. Each fragment is alone in its cell on a clean face, where a film that grows is crowded and rough. Energies are electronic, with no zero-point energy unless they say so. The slab is Ru56Si56, with its lowest 56 atoms held, in a cell of 1.70 nm² by 25 Å, with a dipole correction. Its k-mesh is 2×2 shifted for structures and 3×3 for energies, which are extrapolated from a Gaussian smearing of 0.2 eV. Each energy had a search for lower electronic states. rev-vdW-DF2's also tested for a magnet, and the other methods have spin only where it found one. Free molecules and solids were relaxed in rev-vdW-DF2 too, in cells and meshes of their own, and each method has one cutoff for them and the slab. Atoms count as bonded within 1.22 times the sum of their covalent radii plus 0.1 Å, and hollows of different stacking aren't told apart. Wavenumbers are with the slab held still, so by the reduced mass the stretch of a bond to one of its atoms is too low, by up to about half where that atom is much the lighter.", "search": "The learned potential PET-MAD relaxed 112 starts, which were made by docking it at random sites. It then tried 96 changes to the lowest. Another learned potential relaxed 144 more starts. DFT relaxed 5 of the proposed structures. Its state came from none of those searches' starts, but from a second search or a saddle's descent.", "known_errors": ["Against 9 binding energies of H, O and small molecules on Ru, Rh and Ir, derived from measurements, the mean absolute error was 0.33 eV (29% of the mean size) in rev-vdW-DF2, 0.49 (43%) in r²SCAN+rVV10, 0.33 (29%) in optB88-vdW and 0.29 (25%) in RPBE. In rev-vdW-DF2, all of them were too strong. RPBE's error is mostly that of NH₃ and two alkanes, which it binds too weakly or not at all. In rev-vdW-DF2, 7 differences between them of over 0.2 eV (0.61 on average) were 25% off, and 100% had the right sign. So rev-vdW-DF2 missed our pass mark (0.2 eV and 25%, with differences under 50% off and 85% right in sign). Trends between faces are barely tested. No measured case had a halogen, a precursor or a large ligand, or was on Mo or a compound.", "In all 26 whole reactions that were checked against tabulated enthalpies (of metal halides, carbonyls and RuO₄), all four methods put the way from the gaseous precursor to the film too far uphill, by a mean 1.6 to 1.9 eV a molecule (47% to 57% of the mean size). Their spread doesn't show this error, and how it's shared among the steps is unknown.", "A random 75 early fragments were searched again, about three times as hard and from another seed. In rev-vdW-DF2 that found a state over 0.1 eV lower (3% of a mean formation energy) in 6 of them, by at most 0.8 eV. The larger ones among them had had about 50 to 65 starts on PET-MAD, where later ones have 112."], "formation_energy_eV": {"reaction": "Ru(solid) + 8 CH4(g) + 4 NH3(g) → Ru(Me-amd)2* + 13 H2(g)", "rev-vdW-DF2": 7.12, "r²SCAN+rVV10": 8.05, "optB88-vdW": 6.86, "RPBE": 11.64, "range": "4.78 eV, 57% of their mean size (1.19 eV without RPBE)", "signs": "agree"}, "in_rev-vdW-DF2": {"bonded": "Ru to 2 Ru and 2 Si; N to 1 Ru (×4)", "bonds_to_the_slab_Å": {"Ru1–Si(s)": [2.27, 2.29], "Ru1–Ru(s)": [2.78, 2.78], "N6–Ru(s)": [2.18], "N12–Ru(s)": [2.16], "N21–Ru(s)": [2.18], "N27–Ru(s)": [2.16]}, "own_bonds_Å": {"Ru1–N6": 2.07, "C2–N6": 1.48, "N6–C7": 1.41, "C7–C8": 1.51, "C7–N12": 1.32, "N12–C13": 1.47, "Ru1–N21": 2.07, "C17–N21": 1.48, "N21–C22": 1.41, "C22–C23": 1.51, "C22–N27": 1.32, "N27–C28": 1.47}, "bader_charge_e": -1.13, "bader_charges_e": {"Ru1": -0.3, "C2": 0.29, "N6": -1.01, "C7": 0.91, "C8": 0.02, "N12": -1.08, "C13": 0.31, "C17": 0.29, "N21": -1.01, "C22": 0.91, "C23": 0.02, "N27": -1.08, "C28": 0.32}, "work_function_eV": {"clean": 5.13, "with_it": 3.61}, "d_band_centre_of_the_bonded_atoms_when_clean_eV": -1.32, "largest_move_of_a_slab_atom_Å": 0.25, "wavenumbers_cm-1": "46 72 99 100 107 113 117 123 126 147 170 171 181 198 204 223 224 232 235 255 283 284 286 377 377 418 436 476 477 511 515 531 534 614 616 786 789 950 951 987 989 1000 1002 1064 1066 1079 1080 1087 1087 1092 1096 1123 1124 1255 1257 1345 1348 1366 1375 1389 1392 1400 1406 1410 1413 1425 1426 1429 1432 1440 1444 1463 1469 1487 1493 2896 2898 2900 2903 2937 2939 2962 2963 2971 2972 3001 3002 3006 3006 3027 3028 3066 3068", "poses_and_their_eV_above_it_on_the_structures_mesh": [["Ru to 2 Ru and 2 Si; N to 1 Ru (×4)", 0.0], ["Ru to 2 Ru and 2 Si; N to 1 Ru (×3)", 0.37], ["Ru to 2 Ru and 2 Si; N to 1 Ru (×3)", 0.42], ["Ru to 2 Ru and 2 Si; N to 1 Ru (×3)", 0.47], ["Ru to 2 Ru and 2 Si; N to 1 Ru (×2)", 0.51]], "structure_Å": "Ru1 0.00 0.00 1.58; C2 -0.75 2.63 2.89; H3 0.04 3.09 2.29; H4 -0.29 2.29 3.83; H5 -1.52 3.39 3.10; N6 -1.32 1.51 2.10; C7 -2.35 0.80 2.75; C8 -2.34 0.78 4.26; H9 -2.99 1.58 4.66; H10 -1.34 0.93 4.66; H11 -2.72 -0.17 4.65; N12 -3.33 0.21 2.09; C13 -4.34 -0.50 2.89; H14 -4.78 0.15 3.66; H15 -5.14 -0.84 2.23; H16 -3.91 -1.39 3.38; C17 2.22 -1.57 2.90; H18 2.06 -1.02 3.84; H19 2.68 -2.55 3.13; H20 2.93 -0.99 2.29; N21 0.98 -1.75 2.11; C22 -0.03 -2.49 2.75; C23 -0.05 -2.47 4.27; H24 0.44 -1.58 4.67; H25 -1.08 -2.49 4.65; H26 0.47 -3.36 4.67; N27 -0.91 -3.21 2.09; C28 -1.91 -3.93 2.89; H29 -1.44 -4.56 3.66; H30 -2.49 -4.59 2.23; H31 -2.62 -3.24 3.37; Si(s) 1.40 1.00 0.06; Si(s) -1.27 -0.89 -0.08; Ru(s) -1.31 1.83 -0.05; Ru(s) 1.30 -1.84 -0.04; Ru(s) -3.58 0.05 -0.05; Ru(s) -1.16 -3.36 -0.05"}, "run_times": ["a search for a fragment's poses with the learned potential PET-MAD (143 atoms): 1,107 s on 16 vCPUs (AMD EPYC).", "relaxations with a learned potential, and not DFT (143 atoms): 41 s on one shared H100.", "rev-vdW-DF2 relaxation of a slab, 6 runs (112 to 143 atoms): 51 to 550 s each on 16 vCPUs (AMD EPYC, Intel Xeon).", "rev-vdW-DF2 single point on a slab, with a search for lower electronic states, 3 runs (112 to 143 atoms): 32 to 483 s each on 16 vCPUs (AMD EPYC).", "r²SCAN+rVV10 single point on a slab, with a search for lower electronic states, 2 runs (112 to 143 atoms): 232 to 320 s each on 16 vCPUs (AMD EPYC).", "optB88-vdW single point on a slab, with a search for lower electronic states, 2 runs (112 to 143 atoms): 64 to 81 s each on 16 vCPUs (AMD EPYC).", "RPBE single point on a slab, with a search for lower electronic states, 2 runs (112 to 143 atoms): 51 to 216 s each on 16 vCPUs (AMD EPYC, Intel Xeon).", "rev-vdW-DF2 force constants of an adsorbate by finite differences in the DFT code, 6 runs (143 atoms): 926 to 3,058 s each on 16 vCPUs (AMD EPYC, Intel Xeon)."]}